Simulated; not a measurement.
{"formula": "Al2S3", "space_group": "C2/m", "property": "orbital make-up of the electronic states", "method": {"name": "r²SCAN, with Löwdin's projections of the states", "program": "our DFT code", "known_error": "In our tests on 61 crystals, our DFT code and VASP agreed within 0.05 eV on a centre and 1 point on a share nine times in ten, but another choice of orbitals often changes a share by 10 to 60% of itself, and typically moves a centre by 0.1 eV, or by 0.3 for an early metal's d and 0.7 for a metal's p."}, "notes": ["Our DFT code projects the states on free atoms' orbitals, made orthogonal by Löwdin's method, and our own script averages over energy, so counts and shares are approximate.", "A shell's centre is the mean energy of the middle 80% of its filled states, over all its element's atoms, and its marks are the means around their 10% and 90% points. Its count includes its share of the bonds, so a formally empty shell has one too.", "Energies are from the valence-band top, and states are counted down to −17 eV. A shell may have gaps between its marks, so its centre is a mean and needn't be a level. Weight in a distant band can pull a mark far out, and the centre too.", "The shares of the highest filled and the lowest empty state are means over any states that are degenerate with them. Those within 0.3 eV can differ, since a flatter band nearby can outweigh that state.", "The remaining notes are on the crystal's structure and ground state.", "The gap in r²SCAN is typically 20 to 30% too narrow, by our tests."], "caution": "Some of these results are doubtful; see the notes after them.", "structure": {"cell": {"a": 6.029, "b": 10.427, "c": 6.093, "beta": 109.97}, "sites": [["Al", "2a", 0, 0, 0], ["Al", "2d", 0, 0.5, 0.5], ["Al", "4g", 0, 0.3442, 0], ["S", "4i", 0.2619, 0, 0.7453], ["S", "8j", 0.2472, 0.3403, 0.7729]], "relaxed_in": "r²SCAN", "starting_structure": "a calculated one from the Alexandria database"}, "values": {"filled_shells": {"Al 3p": {"electrons_per_atom": 1.7, "centre_eV": null, "lower_mark_eV": null, "upper_mark_eV": -1.6}, "S 3p": {"electrons_per_atom": 4.7, "centre_eV": -2.51, "lower_mark_eV": -5.4, "upper_mark_eV": -0.6}}, "shares_within_0.3_eV_of_the_valence_band_top_percent": {"S 3p": 94, "Al 3p": 4, "the rest": 2}, "shares_within_0.3_eV_of_the_conduction_band_bottom_percent": {"S 3p": 23, "Al 3p": 12, "the rest": 65}, "shares_of_the_highest_filled_state_percent": {"S 3p": 94, "Al 3p": 5, "the rest": 1}, "shares_of_the_lowest_empty_state_percent": {"S 3p": 27, "Al 3p": 5, "the rest": 67}}, "ground_state": {"method": "r²SCAN", "program": "our DFT code", "energy_above_hull_meV_per_atom": 54, "magnetic_order": "none"}, "notes_on_the_results": {"notes": ["Part of Al 3p lies far down, among the s bands, which pull its lower mark down to −13.2 eV, and can pull its centre too, which comes out at −6.70 eV, so neither is given as a value.", "The rest of the states lies in shells that aren't named, such as most elements' outer s, or in no orbital, as between the atoms. At the conduction-band bottom it is so large that the named shells are a poor description.", "The remaining notes are on the crystal's structure and ground state.", "The crystal lies 54 meV per atom above another structure of this formula, one from the Materials Project in space group I4_1/amd."]}, "run_times": {"this_property": ["Our DFT code, r²SCAN single point with density of states (10 atoms, 5×5×5 k-mesh, 1,210-point k-mesh for the density of states): 9 s on 16 vCPUs (AMD EPYC)."]}}